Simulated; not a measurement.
{"formula": "Sc5Mg2RhPt2", "space_group": "P4/mbm", "property": "plasma frequency and Fermi velocity", "method": {"name": "r²SCAN", "program": "The DFT code and BoltzTraP2 26.3.1", "known_error": "In our tests on 28 metals, its plasma frequencies missed the measured ones by 13% in the median and were mostly too high, most of all in the magnets Fe and FeSn, at 1.7 and 2.6 times the measured."}, "notes": ["BoltzTraP2 interpolated the bands from 931 irreducible k-points. The sums over the Fermi surface are at 300 K, without spin–orbit coupling. The plasma frequency is Drude's, unscreened. All electrons are taken to have one mean free path λ, which isn't calculated. Correlations that make electrons heavier are left out."], "values": {"plasma_frequency_eV": 2.5, "rms_fermi_velocity_1e5_m_per_s": 2.78, "resistivity_times_mean_free_path_1e-16_ohm_m2": 24.1, "lowest_plasma_frequency_eV": 2.12, "highest_plasma_frequency_eV": 3.12, "resistivity_times_mean_free_path_along_best_axis_1e-16_ohm_m2": 18.2, "resistivity_times_mean_free_path_along_worst_axis_1e-16_ohm_m2": 28.6}, "structure": {"cell": {"a": 11.14, "c": 3.332}, "sites": [["Sc", "2c", 0, 0.5, 0.5], ["Sc", "8j", 0.0648, 0.1912, 0.5], ["Mg", "4g", 0.1763, 0.6763, 0], ["Rh", "2a", 0, 0, 0], ["Pt", "4g", 0.3652, 0.8652, 0]], "relaxed_in": "r²SCAN", "starting_structure": "a calculated one from the Alexandria database"}, "ground_state": {"method": "r²SCAN", "program": "dft", "energy_above_hull_meV_per_atom": 62, "magnetic_order": "none"}, "notes_on_the_results": {"notes": ["The plasma frequency is 2.12 eV in the ab plane and 3.12 along c, with a root mean square of 2.50. On their own k-mesh, these sums have 0.64 states per eV and atom at the Fermi level.", "The resistivity times λ is 28.6 × 10⁻¹⁶ Ω m² in the ab plane and 18.2 along c, with a harmonic mean of 24.1."]}, "run_times": {"this_property": ["r²SCAN single point with band energies, 10 runs (20 atoms, 108 k-points): from 13 s (bands at 33 k-points) to 86 s (bands at 465 k-points) on 16 vCPUs, summing to 8.1 min.", "BoltzTraP2, band interpolation and Boltzmann transport, 5 runs (20 atoms, 15 bands): from 2 s (33 irreducible k-points) to 7 s (931 irreducible k-points) on 4 vCPUs (AMD EPYC), summing to 18 s.", "Together these used 2.2 vCPU-hours."]}}